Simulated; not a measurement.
{"formula": "BaPd2As2", "space_group": "I4/mmm", "property": "relaxed structure and ground state", "method": {"name": "PBEsol", "program": "dft", "in_general": "The crystal is relaxed with density functional theory in a plane-wave PAW code, using PBEsol, a GGA functional, with spin. DFT starts from a learned potential's guess (PET-MAD or PET-OMat) where that lies near the starting structure, and from the starting structure too where the guess goes far. A few collinear magnetic orders are tried wherever a moment survives, and the relaxation keeps the starting symmetry unless such an order lowers it. All this is at 0 K, for perfectly ordered crystals, without zero-point energy, spin–orbit coupling, a Hubbard U or long-range dispersion forces."}, "structure": {"cell": {"a": 4.447, "c": 10.389}, "sites": [["Ba", "2a", 0, 0, 0], ["Pd", "4d", 0, 0.5, 0.25], ["As", "4e", 0, 0, 0.3704]], "relaxed_in": "PBEsol", "starting_structure": "a calculated one from the Materials Project", "before_relaxation": {"space_group": "I4/mmm", "cell": {"a": 4.531, "c": 10.696}, "sites": [["Ba", "2a", 0, 0, 0], ["Pd", "4d", 0, 0.5, 0.25], ["As", "4e", 0, 0, 0.3681]]}}, "values": {"volume_Å3_per_atom": 20.54, "density_g_per_cm3": 8.08, "formation_energy_eV_per_atom": -0.788, "band_gap_eV": 0.0, "magnetic_order": "none"}, "notes_on_the_results": {"notes": ["Relaxed BaPd₂As₂: space group I4/mmm, 5 atoms in the primitive cell, 20.54 Å³ per atom, 8.08 g/cm³", "Neighbours: Ba has 8 Pd at 3.42 Å and 8 As at 3.42 Å [2 more As at 3.85 Å]. Pd has 4 As at 2.55 Å, 4 Pd at 3.14 Å and 4 Ba at 3.42 Å [PdAs₄ tetrahedron, angles 104 to 121°]. As has 4 Pd at 2.55 Å, 1 As at 2.69 Å and 4 Ba at 3.42 Å.", "Formation energy: −0.788 eV per atom, from bcc Ba (space group Im-3m), fcc Pd (space group Fm-3m) and grey As (space group R-3m).", "Magnetism: no moments. No lower state came from starting with parallel spins.", "Band gap (PBEsol): none, so it is a metal. The density of states at the Fermi level, averaged over about 0.1 eV, is 0.43 per eV per atom."]}, "run_times": {"this_calculation": ["The learned potential PET-MAD, first guess at the structure, which DFT may not use (5 atoms): 16 s on 4 vCPUs (Intel Xeon).", "PBEsol single point, 5 runs (5 atoms): from 5 s (75 k-points, spin-polarised) to 11 s (400 k-points, spin-polarised, light settings) on 4 vCPUs, summing to 40 s.", "PBEsol relaxation, 2 runs (5 atoms): 14 s (400 k-points, 6 steps) and 20 s (864 k-points, 4 steps) on 4 vCPUs (Intel Xeon).", "PBEsol single point with band energies (5 atoms, 512 k-points, bands at 199 k-points): 25 s on 4 vCPUs (Intel Xeon).", "Together these used 7.7 vCPU-minutes."]}}